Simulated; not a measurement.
{"formula": "Tl2TmF5", "space_group": "Immm", "property": "electric field gradients and quadrupole couplings", "method": {"name": "r²SCAN", "program": "our DFT code", "known_error": "In our tests on 74 crystals, 83 quadrupole couplings of various elements lay typically 10% from the measured ones, and within 25% four times in five, though small ones can be far off."}, "notes": ["The gradients are for atoms at rest. Vzz is the tensor's principal value of largest size. A site's number counts its element's sites in the structure's order.", "Spin–orbit coupling is left out, which can move the gradients at and beside Tl. In our tests it moved some heavy elements' by next to nothing, and Bi's in Bi₂Se₃ by over half.", "We haven't compared a gradient at Tl with measurement, so the known error doesn't cover it.", "The remaining notes are on the crystal's structure and ground state.", "Tm is calculated as trivalent, with its 4f electrons held in the core, so their moment and levels are left out. Its PAW file is pslibrary's, regenerated with an added f projector that was set by agreement with VASP.", "Tm's empty 4f level may really lie below the conduction band, and narrow the gap.", "The gap in r²SCAN is usually too narrow, unless a real 4f level lies inside it.", "With spin–orbit coupling a gap in r²SCAN is usually too narrow, so it needn't be nearer the real one than the gap without.", "The ground state's values with spin–orbit coupling are our DFT code's without it, plus the changes that VASP finds in r²SCAN, since our DFT code can't add it with our PAW files that hold 4f electrons in the core."], "caution": "Some of these results are doubtful; see the notes after them.", "values": {"sites": {"Tl": {"Vzz_1e21_V_per_m2": -0.71, "asymmetry": 0.7}, "Tm": {"Vzz_1e21_V_per_m2": null}, "F1": {"Vzz_1e21_V_per_m2": 3.14, "asymmetry": 0.28, "Vzz_axis": "along a (towards a neighbouring Tm)"}, "F2": {"Vzz_1e21_V_per_m2": 0.6, "asymmetry": 0.88, "Vzz_axis": "along c"}}}, "structure": {"cell": {"a": 4.309, "b": 6.447, "c": 11.416}, "sites": [["Tl", "4i", 0, 0, 0.3354], ["Tm", "2a", 0, 0, 0], ["F", "2b", 0, 0.5, 0.5], ["F", "8l", 0, 0.2243, 0.1362]], "relaxed_in": "r²SCAN", "starting_structure": "a calculated one from the Alexandria database"}, "ground_state": {"method": "r²SCAN", "program": "our DFT code", "energy_above_hull_meV_per_atom": 41, "magnetic_order_without_4f_moments": "none"}, "notes_on_the_results": {"notes": ["In 10²¹ V/m², Vzz comes out as −11.5 (asymmetry 0.67) at Tm. That isn't given as a value, since the 4f electrons are frozen as a round shell, which leaves out their own gradient.", "By Löwdin's projections, F1's p orbital along the axis of Vzz holds 1.83 electrons, and the two across it 1.89 each on average; F2's p orbital along the axis of Vzz holds 1.87 electrons, and the two across it 1.87 each on average. These counts move charge from anions to cations, so they compare only between sites with like neighbours, and to about 0.03 electron. In our tests an imbalance of under 0.2 electron followed the gradient poorly.", "Where the asymmetry is near 1, Vzz's sign and axis say little.", "The remaining notes are on the crystal's structure and ground state.", "The crystal's relaxation began in space group C2/c with 16 atoms in the primitive cell, and ended within 0.03 Å of the higher symmetry of space group Immm.", "The ground state's band edges weren't searched for again with spin–orbit coupling, so its gap with that may be too wide."]}, "run_times": {"this_property": ["Our DFT code, r²SCAN single point with electric field gradients (8 atoms, 240 k-points): 5 s on 4 vCPUs (AMD EPYC).", "Our DFT code, r²SCAN single point (8 atoms, 240 k-points): 5 s on 4 vCPUs (AMD EPYC).", "Together these used 40 vCPU-seconds."]}}